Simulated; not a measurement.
{"formula": "TlCuTcBr6", "space_group": "P312", "property": "magnetic ground state among collinear orders", "method": {"name": "r²SCAN+rVV10", "program": "dft", "known_error": "On insulators without a U in our tests, it told rightly whether a magnet has a net moment or is an antiferromagnet in 124 of 135, missed measured ordered moments by 0.4 μB on average, and gave an order to 9 of 22 that really have none. Its competing phases and elements may have used any of our builds. Put on one zero, their energies agreed within 0.13 meV per atom in nine of ten, but about one magnetic run in fifty ended in another state."}, "notes": ["The moments are spins alone, and a site's is that within a sphere whose radius is about 0.4 of its atom's shortest bond. That holds only a third to three quarters of a 4d or 5d ion's spin.", "The values with spin–orbit coupling rest on a further run, with no atom moved and the spins started along c. All the others leave it out.", "r²SCAN binds monovalent Cu in halides too weakly against divalent Cu and the metal, by 0.3 to 0.5 eV for each Cu atom in our tests against measurement. So it makes the real CuCl, CuBr and CuI unstable, and halides with less Cu too stable.", "Without a U, the gap in r²SCAN+rVV10 of a compound with moments on an open d shell can be several times too narrow."], "caution": "Some of these results are doubtful; see the notes after them.", "structure": {"cell": {"a": 6.682, "c": 7.049}, "sites": [["Tl", "1a", 0, 0, 0], ["Cu", "1d", "1/3", "2/3", 0.5], ["Tc", "1f", "2/3", "1/3", 0.5], ["Br", "6l", 0.3728, 0.0113, 0.7054]], "relaxed_in": "r²SCAN+rVV10", "starting_structure": "a calculated one from the Alexandria database"}, "values": {"magnetic_order": "antiferromagnetic", "kind_of_order_is_decided_in_this_method": true, "net_moment_μB_per_formula_unit": 0.0, "site_moments_μB": {"Cu": [0.06, -0.06], "Tc": [2.02, -2.02], "Br": [0.03, -0.03]}, "with_spin_orbit": {"sizes_of_spin_moments_μB": {"Tc": 2.02}}, "without_it_on_the_same_k_points": {"sizes_of_spin_moments_μB": {"Tc": 2.02}}, "list_of_orders": [{"order": "the ground state's order (spins opposed in 2/3 of the Tc–Tc pairs at 6.68 Å and all at 7.06 Å)", "energy_meV_per_magnetic_atom": -11.8}, {"order": "spins opposed in 2/3 of the Tc–Tc pairs at 6.68 Å and none at 7.06 Å", "energy_meV_per_magnetic_atom": -10.9}, {"order": "spins opposed in none of the Tc–Tc pairs at 6.68 Å and all at 7.06 Å", "energy_meV_per_magnetic_atom": -3.5}, {"order": "parallel spins", "energy_meV_per_magnetic_atom": 0}]}, "ground_state": {"method": "r²SCAN+rVV10", "program": "dft", "energy_above_hull_meV_per_atom": 69}, "notes_on_the_results": {"notes": ["By their coarse meshes of k-points, the list's energies can be several meV off.", "Spins are opposed in 2/3 of the Tc–Tc pairs at 6.68 Å and in all at 7.05 Å. The spins form alternating (101) layers, 4.5 Å apart. With its spins parallel, the net moment is 3.00 μB per formula unit, which counts the spin outside the spheres too.", "This is the lowest state found from five collinear starts. The list's distances and energies, per Tc, are from rougher runs with fewer k-points, on the structure relaxed from parallel spins. With the two compared states relaxed and with the full k-points, this state lies 12.1 meV per Tc below parallel spins. The list leaves out the state without moments, which lies at +1058.", "By our own fit to the orders' energies, the Tc–Tc pairs at 6.68 Å favour opposed spins, yet this order has 1/3 of them parallel. So a non-collinear order, which this search leaves out, is likely to be lower."]}}